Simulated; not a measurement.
{"formula": "Zr4Ga3", "space_group": "P6/mmm", "property": "relaxed structure and formation energy", "method": {"name": "r²SCAN", "program": "dft", "known_error": "On alloys and other crystals with few anions or none in our tests, it missed measured formation enthalpies by 0.05 eV per atom and volumes by 1.5% on average. Its competing phases and elements may have used any of our builds. Put on one zero, their energies agreed within 0.13 meV per atom in nine of ten, but about one magnetic run in fifty ended in another state."}, "notes": ["A learned potential took the relaxation's first steps, and DFT finished it. No distortion of lower symmetry was looked for, except any that an order of spins or orbitals brings, so the crystal may be unstable against one.", "The hull is built from a list of measured and predicted phases of these elements, in the same method. Most of those were relaxed by a learned potential and then loosely by DFT, which in a few left the potential's cell as it was.", "In our tests the cohesive energies of 22 transition metals missed by 0.4 eV per atom on average, and a compound carries its elements' errors in proportion.", "The states at the Fermi level are averaged over about 0.1 eV.", "A label such as Zr1 counts that element's sites, in the structure's order.", "The formation energy is relative to ω-Zr (lower in r²SCAN than its usual form) and α-Ga.", "Our list of phases has no other structure of this formula, so none was compared."], "structure": {"cell": {"a": 5.401, "c": 5.3}, "sites": [["Zr", "2c", "1/3", "2/3", 0], ["Zr", "2e", 0, 0, 0.2413], ["Ga", "3g", 0.5, 0, 0.5]], "relaxed_in": "r²SCAN", "before_relaxation": {"source": "a calculated one from the Alexandria database", "space_group": "P6/mmm", "cell": {"a": 5.422, "c": 5.322}, "sites": [["Zr", "2c", "1/3", "2/3", 0], ["Zr", "2e", 0, 0, 0.2423], ["Ga", "3g", 0.5, 0, 0.5]]}}, "values": {"formation_energy_eV_per_atom": -0.587, "energy_above_hull_meV_per_atom": 62, "cohesive_energy_eV_per_atom": 5.06, "band_gap_eV": 0.0, "states_at_fermi_level_per_eV_per_atom": 0.35, "unenhanced_sommerfeld_coefficient_mJ_per_K2_per_mol_of_atoms": 0.83, "density_g_per_cm3": 7.12, "volume_Å3_per_atom": 19.13, "magnetic_order": "none", "dimensions_of_bonding": 3, "is_polar": false, "nearest_neighbours_Å": {"Zr–Zr": 2.56, "Ga–Ga": 2.7, "Zr–Ga": 3.03}, "neighbours": {"Zr1": "6 Ga at 3.07 Å and 9 Zr (3 at 3.12 and 6 at 3.37 Å)", "Zr2": "8 Zr (1 at 2.56, 1 at 2.74 and 6 at 3.37 Å) and 6 Ga at 3.03 Å", "Ga": "4 Ga at 2.70 Å and 8 Zr (4 at 3.03 and 4 at 3.07 Å) [icosahedron]"}, "lowest_mixture_of_other_formulas": [{"formula": "Zr3Ga2", "space_group": "P4/mbm", "share_of_atoms": 0.714, "formation_energy_eV_per_atom": -0.619, "structure_is_from": "the Materials Project"}, {"formula": "ZrGa", "space_group": "I4_1/amd", "share_of_atoms": 0.286, "formation_energy_eV_per_atom": -0.724, "structure_is_from": "the Materials Project"}], "energy_above_that_mixture_meV_per_atom": 62}, "notes_on_the_results": {"notes": ["The relaxed crystal is itself among the listed phases, one built by analogy with a form of Zr₄Al₃.", "No lower state came from starting with parallel spins."]}, "run_times": {"relaxation_and_ground_state": ["The learned potential PET-MAD, first guess at the structure, which DFT may not use (7 atoms): 12 s on 4 vCPUs (AMD EPYC).", "r²SCAN single point, 5 runs (7 atoms): from 5 s (7×7×7 k-mesh, light settings) to 11 s (810 k-points) on 4 vCPUs (AMD EPYC), summing to 43 s.", "r²SCAN relaxation (7 atoms, 7×7×7 k-mesh, 6 steps): 14 s on 4 vCPUs (AMD EPYC).", "r²SCAN single point with band energies (7 atoms, 8×8×8 k-mesh, bands at 147 k-points): 13 s on 4 vCPUs (AMD EPYC).", "Together these used 5.5 vCPU-minutes."]}}